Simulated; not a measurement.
{"subject": "Diffusion of S along the Σ5 (210)[001] symmetric tilt boundary of Mo (bcc)", "series": ["Solutes and the host's own atoms diffusing along the Σ5 (210)[001] symmetric tilt boundary of Mo (bcc), in which the moving element changes", "Diffusion of S along grain boundaries of Mo (bcc), in which the boundary changes", "Diffusion of S along the Σ5 (210)[001] symmetric tilt boundary of metals, in which the host changes"], "method": "Plane-wave PAW r²SCAN, at a cutoff of 450 eV, with no spin–orbit coupling, zero-point energy, tunnelling or entropy. The periodic cell has 146 sites and one defect, 7.0 Å from its images. Its size is fixed, as are the atoms at its second boundary, 13.1 Å away. The perfect crystal's cell has 128 sites, and meshes that are about as dense. A learned potential proposed the defect's forms and the hops between them, some of several atoms at once, within about 4.5 Å of the boundary. An optimiser of ours then relaxed on r²SCAN's forces the forms that might be lowest, and the forms and saddles of the lowest routes, aiming at 0.03 eV/Å, on 4 k-points and with a Gaussian smearing of 0.25 eV. Those runs had no spin. It passed by those of the host's hops that the potential, corrected by the case's DFT results, put about 0.3 eV or more under their route's top. For some lesser hop it found only a path that stays under the route's top, and no saddle. Hops in which atoms pass from site to site in a ring round the cell were left out. Each relaxed hop was traced from end to end, in steps that move no atom by more than about 1 Å, so a short one may have no points but its ends and its top. No frequencies were calculated. Each energy is a single point on 24 k-points, with a search for lower electronic states, extrapolated from a smearing of 0.15 eV. There the program solves a few k-points and interpolates to the rest, and the search's trials take a coarser mesh. The other methods are such single points on r²SCAN's deciding structures, on 24 k-points, scaled to their own volume of Mo: PBEsol (300 eV, lengths × 0.9932) and RPBE (300 eV, lengths × 1.008). Lengths, charges and moments are r²SCAN's. A route is a chain of hops that carries S on without end, at least partly along the named direction, and its migration barrier is its highest point over that defect's lowest form. A guest and its vacancy or extra atom travel together, within about half the cell's width, so routes on which they part are left out. Each activation energy counts from the lowest state in its own cell, so where the boundary binds the mover it can have a higher one than the crystal and still carry more. An activation energy adds the cost of forming that defect from the lowest state of S in the same cell, with the host's atoms taken from or given to the perfect crystal.", "known_errors": "In random cases without a gap, a second search, twice as hard and on another potential, changed the easiest direction's value by 0.03 eV on average (2% of the mean value), and by over 0.1 eV in 4 of 32, and the other direction's by 0.02 eV on average (1% of the mean value), and by over 0.1 eV in 3 of 32. In tests, mostly of metals' grain boundaries, a new search in a cell of about twice the area changed the easiest direction's value by 0.15 eV on average (8% of the mean value), and by over 0.1 eV in 7 of 12, and the other direction's by 0.13 eV on average (6% of the mean value), and by over 0.1 eV in 3 of 11. One ordered boundary or interface at 0 K isn't a real one, which is more disordered and has many routes.", "lab_check": "This sort missed its lab check, of activation energies in metals. Differences between guests in one metal were off by 0.41 eV, or 148% of their measured size. Differences between metals' self-diffusion were off by 0.50 eV, or 54% of their measured size. Most guests' measurements are of the triple product, which includes segregation, and were compared with the route's top over the guest in the perfect crystal. The median of three of our higher-energy boundaries stood for a polycrystal. Each was taken in its easiest direction, though a real polycrystal needs the harder ones too.", "clean_boundary": {"method": "r²SCAN", "crystal": "bcc", "sigma": 5, "disorientation_deg": 36.87, "energy_J_m2": 2.16, "excess_volume_A": 0.24, "work_of_separation_J_m2": 4.6, "roomiest_hole_radius_A": 2.07, "roomiest_hole_radius_in_the_bulk_A": 1.76, "repeat_in_coincidence_cells": 4, "found_by": "A search of 8,089 trials on interatomic potentials, ranked by the learned PET-MAD, varied the grains' slide, the boundary's number of atoms and its repeat, at the crystal's composition. r²SCAN relaxed the lowest candidates, and this is the lowest of those that ended soundly, or the simplest that ties with it. Another form lies within 3% of its energy."}, "doubts": ["Some of these results are doubtful; see the notes after them."], "in_the_perfect_crystal": [{"defect": "S on a site", "searched": {"PET-MAD": {"starts": 5, "forms": 1}, "r²SCAN": {"forms": 1}}, "forms": [{"form": "A", "S": {"neighbours_A": {"Mo": [2.55, 2.57, 2.59, 2.61, 2.82, 2.85, 2.87, 2.9, 2.97, 3.16, 3.17]}, "next_atom_beyond_those_A": 3.2, "Voronoi_volume_A3": 15.5, "from_the_nearest_Mo_site_A": 0.23, "Bader_charge_e": -1.05}, "over_the_lowest_form_eV": {"r²SCAN": 0.0}}], "lowest_form_over_the_lowest_state_of_S_here_eV": {"r²SCAN": 0.0, "PBEsol": 0.0, "RPBE": 0.0}}, {"defect": "S in place of Mo, with one Mo vacancy", "not_calculated": "The learned potential put this defect's forms, and any routes that it found, over 1 eV above another's."}, {"defect": "S as an interstitial, or on a site beside an interstitial Mo atom", "searched": {"PET-MAD": {"starts": 35, "forms": 1, "paths": 18}, "r²SCAN": {"forms": 1, "paths": 1}}, "forms": [{"form": "A", "S": {"neighbours_A": {"Mo": [2.14, 2.14, 2.3, 2.3, 2.3, 2.3]}, "next_atom_beyond_those_A": 3.56, "Voronoi_volume_A3": 11.3, "from_the_nearest_Mo_site_A": 1.57, "Bader_charge_e": -1.26}, "over_the_lowest_form_eV": {"r²SCAN": 0.0}}], "lowest_form_over_the_lowest_state_of_S_here_eV": {"r²SCAN": 2.59, "PBEsol": 2.84, "RPBE": 2.5}, "main_hops": [{"hop": 1, "between_forms": ["A", "A"], "atoms_that_move_A": [["S", 1.58]], "S_at_the_top": {"neighbours_A": {"Mo": [2.15, 2.15, 2.18, 2.23]}, "next_atom_beyond_those_A": 2.58, "Voronoi_volume_A3": 12.0, "Bader_charge_e": -1.17}, "top_over_its_two_ends_eV": {"r²SCAN": [0.31, 0.31]}, "top_over_the_lowest_form_eV": {"r²SCAN": 0.31}}], "lowest_route_in_any_direction": {"hops_in_a_repeat": 2, "repeat_A": 3.15, "highest_hop": 1, "migration_barrier_eV": {"r²SCAN": 0.31, "PBEsol": 0.27, "RPBE": 0.25}}}], "at_the_boundary": [{"defect": "S on a site", "searched": {"PET-MAD": {"starts": 43, "forms": 30}, "r²SCAN": {"forms": 3}}, "forms": [{"form": "A", "S": {"height_A": 0.0, "neighbours_A": {"Mo": [2.36, 2.37, 2.4, 2.41, 2.52, 2.52]}, "next_atom_beyond_those_A": 3.16, "Voronoi_volume_A3": 14.6, "from_the_nearest_Mo_site_A": 0.84, "Bader_charge_e": -1.17}, "over_the_lowest_form_eV": {"r²SCAN": 0.0}}, {"form": "B", "S": {"height_A": 0.66, "neighbours_A": {"Mo": [2.43, 2.45, 2.47, 2.49, 2.52, 2.57, 2.62, 2.65, 2.83, 2.97]}, "next_atom_beyond_those_A": 4.03, "Voronoi_volume_A3": 13.0, "from_the_nearest_Mo_site_A": 0.63, "Bader_charge_e": -1.27}, "host_atoms_well_off_their_sites": 1, "over_the_lowest_form_eV": {"r²SCAN": 0.06}}, {"form": "C", "S": {"height_A": 0.01, "neighbours_A": {"Mo": [2.36, 2.37, 2.4, 2.41, 2.52, 2.53]}, "next_atom_beyond_those_A": 3.16, "Voronoi_volume_A3": 14.6, "from_the_nearest_Mo_site_A": 0.97, "Bader_charge_e": -1.17}, "over_the_lowest_form_eV": {"r²SCAN": 0.07}}], "lowest_form_over_the_lowest_state_of_S_here_eV": {"r²SCAN": 0.0, "PBEsol": 0.0, "RPBE": 0.0}}, {"defect": "S in place of Mo, with one Mo vacancy", "searched": {"PET-MAD": {"starts": 329, "forms": 420, "paths": 492}, "r²SCAN": {"forms": 52, "paths": 20, "further_tops_looked_at": 7}}, "forms": [{"form": "A", "S": {"height_A": 0.31, "neighbours_A": {"Mo": [2.51, 2.54, 2.55, 2.58, 2.59, 2.6]}, "next_atom_beyond_those_A": 3.03, "Voronoi_volume_A3": 17.4, "from_the_nearest_Mo_site_A": 1.24, "Bader_charge_e": -1.05}, "emptiest_Mo_site_before_it_was_emptied": {"height_A": 0.29, "neighbours_A": {"Mo": [2.51, 2.57, 2.59, 2.64, 2.72, 2.76, 2.78, 2.94, 3.03]}, "next_atom_beyond_those_A": 3.26, "Voronoi_volume_A3": 15.8}, "nearest_atom_to_that_site_now_A": 1.62, "S_to_that_A": 1.62, "over_the_lowest_form_eV": {"r²SCAN": 0.0}}, {"form": "B", "S": {"height_A": 0.31, "neighbours_A": {"Mo": [2.51, 2.54, 2.55, 2.58, 2.59, 2.6]}, "next_atom_beyond_those_A": 3.03, "Voronoi_volume_A3": 17.4, "from_the_nearest_Mo_site_A": 0.98, "Bader_charge_e": -1.05}, "emptiest_Mo_site_before_it_was_emptied": {"height_A": 0.29, "neighbours_A": {"Mo": [2.51, 2.57, 2.59, 2.64, 2.72, 2.76, 2.78, 2.94, 3.03]}, "next_atom_beyond_those_A": 3.26, "Voronoi_volume_A3": 15.8}, "nearest_atom_to_that_site_now_A": 1.83, "S_to_that_A": 1.83, "over_the_lowest_form_eV": {"r²SCAN": 0.01}}, {"form": "C", "S": {"height_A": 0.32, "neighbours_A": {"Mo": [2.51, 2.54, 2.55, 2.58, 2.59, 2.6]}, "next_atom_beyond_those_A": 3.03, "Voronoi_volume_A3": 17.4, "from_the_nearest_Mo_site_A": 0.4, "Bader_charge_e": -1.05}, "emptiest_Mo_site_before_it_was_emptied": {"height_A": 0.29, "neighbours_A": {"Mo": [2.51, 2.57, 2.59, 2.64, 2.72, 2.76, 2.78, 2.94, 3.03]}, "next_atom_beyond_those_A": 3.26, "Voronoi_volume_A3": 15.8}, "nearest_atom_to_that_site_now_A": 1.36, "S_to_that_A": 4.89, "host_atoms_well_off_their_sites": 2, "over_the_lowest_form_eV": {"r²SCAN": 0.02}}, {"form": "D", "S": {"height_A": 0.01, "neighbours_A": {"Mo": [2.43, 2.43, 2.43, 2.52, 2.54]}, "next_atom_beyond_those_A": 3.03, "Voronoi_volume_A3": 17.4, "from_the_nearest_Mo_site_A": 0.75, "Bader_charge_e": -1.08}, "emptiest_Mo_site_before_it_was_emptied": {"height_A": 0.13, "neighbours_A": {"Mo": [2.51, 2.57, 2.58, 2.64, 2.73, 2.82, 2.86, 3.0, 3.04]}, "next_atom_beyond_those_A": 3.26, "Voronoi_volume_A3": 16.4}, "nearest_atom_to_that_site_now_A": 1.5, "S_to_that_A": 2.72, "host_atoms_well_off_their_sites": 1, "over_the_lowest_form_eV": {"r²SCAN": 0.3}}, {"form": "E", "S": {"height_A": 0.0, "neighbours_A": {"Mo": [2.43, 2.43, 2.43, 2.53, 2.54]}, "next_atom_beyond_those_A": 3.04, "Voronoi_volume_A3": 17.4, "from_the_nearest_Mo_site_A": 0.91, "Bader_charge_e": -1.08}, "emptiest_Mo_site_before_it_was_emptied": {"height_A": 0.29, "neighbours_A": {"Mo": [2.51, 2.57, 2.59, 2.64, 2.72, 2.76, 2.78, 2.94, 3.03]}, "next_atom_beyond_those_A": 3.26, "Voronoi_volume_A3": 15.8}, "nearest_atom_to_that_site_now_A": 2.1, "S_to_that_A": 2.18, "over_the_lowest_form_eV": {"r²SCAN": 0.31}}, {"form": "F", "S": {"height_A": 0.04, "neighbours_A": {"Mo": [2.34, 2.36, 2.39, 2.41, 2.49, 2.51]}, "next_atom_beyond_those_A": 3.08, "Voronoi_volume_A3": 14.3, "from_the_nearest_Mo_site_A": 0.99, "Bader_charge_e": -1.22}, "emptiest_Mo_site_before_it_was_emptied": {"height_A": 1.05, "neighbours_A": {"Mo": [2.58, 2.65, 2.65, 2.66, 2.69, 2.72, 2.86, 2.94, 3.05, 3.11, 3.13, 3.18, 3.3]}, "next_atom_beyond_those_A": 4.13, "Voronoi_volume_A3": 15.7}, "nearest_atom_to_that_site_now_A": 2.42, "S_to_that_A": 3.64, "over_the_lowest_form_eV": {"r²SCAN": 0.76}}, {"form": "G", "S": {"height_A": 0.01, "neighbours_A": {"Mo": [2.33, 2.36, 2.37, 2.39, 2.46, 2.55]}, "next_atom_beyond_those_A": 2.96, "Voronoi_volume_A3": 14.0, "from_the_nearest_Mo_site_A": 1.5, "Bader_charge_e": -1.2}, "emptiest_Mo_site_before_it_was_emptied": {"height_A": 1.01, "neighbours_A": {"Mo": [2.57, 2.58, 2.64, 2.65, 2.72, 2.75, 2.8, 3.01, 3.05, 3.17, 3.19]}, "next_atom_beyond_those_A": 3.34, "Voronoi_volume_A3": 16.0}, "nearest_atom_to_that_site_now_A": 2.17, "S_to_that_A": 5.41, "host_atoms_well_off_their_sites": 3, "over_the_lowest_form_eV": {"r²SCAN": 0.81}}, {"form": "H", "S": {"height_A": 0.89, "neighbours_A": {"Mo": [2.44, 2.47, 2.49, 2.51, 2.57, 2.63, 2.78]}, "next_atom_beyond_those_A": 3.17, "Voronoi_volume_A3": 15.5, "from_the_nearest_Mo_site_A": 1.07, "Bader_charge_e": -1.14}, "emptiest_Mo_site_before_it_was_emptied": {"height_A": 0.29, "neighbours_A": {"Mo": [2.51, 2.57, 2.59, 2.64, 2.72, 2.76, 2.78, 2.94, 3.03]}, "next_atom_beyond_those_A": 3.26, "Voronoi_volume_A3": 15.8}, "nearest_atom_to_that_site_now_A": 1.31, "S_to_that_A": 5.72, "host_atoms_well_off_their_sites": 4, "over_the_lowest_form_eV": {"r²SCAN": 0.99}}, {"form": "I", "S": {"height_A": 1.07, "neighbours_A": {"Mo": [2.41, 2.42, 2.44, 2.44, 2.5]}, "next_atom_beyond_those_A": 2.76, "Voronoi_volume_A3": 14.2, "from_the_nearest_Mo_site_A": 0.49, "Bader_charge_e": -1.23}, "emptiest_Mo_site_before_it_was_emptied": {"height_A": 1.01, "neighbours_A": {"Mo": [2.57, 2.58, 2.64, 2.65, 2.72, 2.75, 2.8, 3.01, 3.05, 3.17, 3.19]}, "next_atom_beyond_those_A": 3.34, "Voronoi_volume_A3": 16.0}, "nearest_atom_to_that_site_now_A": 2.39, "S_to_that_A": 3.08, "over_the_lowest_form_eV": {"r²SCAN": 1.08}}, {"form": "J", "S": {"height_A": 1.06, "neighbours_A": {"Mo": [2.47, 2.48, 2.5, 2.59, 2.7, 2.83, 2.85, 3.08, 3.11]}, "next_atom_beyond_those_A": 3.72, "Voronoi_volume_A3": 18.0, "from_the_nearest_Mo_site_A": 0.77, "Bader_charge_e": -1.07}, "emptiest_Mo_site_before_it_was_emptied": {"height_A": 1.41, "neighbours_A": {"Mo": [2.7, 2.77, 2.8, 2.8, 2.84, 2.9, 3.04, 3.09, 3.15, 3.26, 3.27, 3.29, 3.3, 3.33, 3.34]}, "next_atom_beyond_those_A": 4.37, "Voronoi_volume_A3": 18.1}, "nearest_atom_to_that_site_now_A": 2.04, "S_to_that_A": 2.04, "host_atoms_well_off_their_sites": 1, "over_the_lowest_form_eV": {"r²SCAN": 1.84}}], "main_hops": [{"hop": 1, "between_forms": ["D", "D"], "atoms_that_move_A": [["S", 2.73], ["Mo", 1.22], ["Mo", 1.1], ["Mo", 1.1]], "S_at_the_top": {"height_A": 0.01, "neighbours_A": {"Mo": [2.44, 2.44, 2.48, 2.49]}, "next_atom_beyond_those_A": 3.24, "Voronoi_volume_A3": 18.7, "Bader_charge_e": -1.04}, "top_over_its_two_ends_eV": {"r²SCAN": [0.15, 0.15]}, "top_over_the_lowest_form_eV": {"r²SCAN": 0.44}}, {"hop": 2, "between_forms": ["one that isn't listed", "one that isn't listed"], "atoms_that_move_A": [["Mo", 2.87]], "Mo_at_the_top": {"height_A": 0.62, "neighbours_A": {"S": [2.41], "Mo": [2.49, 2.54, 2.67, 2.72, 3.06, 3.12]}, "next_atom_beyond_those_A": 3.51, "Voronoi_volume_A3": 18.6, "Bader_charge_e": 0.29}, "top_over_the_lowest_form_eV": {"r²SCAN": 1.15}}, {"hop": 3, "between_forms": ["F", "E"], "atoms_that_move_A": [["Mo", 2.89]], "Mo_at_the_top": {"height_A": 0.63, "neighbours_A": {"S": [2.42], "Mo": [2.47, 2.53, 2.71, 2.72]}, "next_atom_beyond_those_A": 3.04, "Voronoi_volume_A3": 18.5, "Bader_charge_e": 0.28}, "top_over_its_two_ends_eV": {"r²SCAN": [0.42, 0.87]}, "top_over_the_lowest_form_eV": {"r²SCAN": 1.18}}, {"hop": 4, "between_forms": ["one that isn't listed", "D"], "atoms_that_move_A": [["Mo", 2.9]], "Mo_at_the_top": {"height_A": 0.62, "neighbours_A": {"S": [2.42], "Mo": [2.47, 2.53, 2.71, 2.72]}, "next_atom_beyond_those_A": 3.04, "Voronoi_volume_A3": 18.5, "Bader_charge_e": 0.28}, "top_over_the_lowest_form_eV": {"r²SCAN": 1.19}}, {"hop": 5, "between_forms": ["F", "one that isn't listed"], "atoms_that_move_A": [["Mo", 2.21]], "Mo_at_the_top": {"height_A": 0.35, "neighbours_A": {"Mo": [2.62, 2.67, 2.78, 2.88, 3.05, 3.11, 3.2, 3.27, 3.29], "S": [3.01]}, "next_atom_beyond_those_A": 3.33, "Voronoi_volume_A3": 20.2, "Bader_charge_e": 0.21}, "top_over_the_lowest_form_eV": {"r²SCAN": 1.2}}, {"hop": 6, "between_forms": ["H", "G"], "atoms_that_move_A": [["S", 2.13], ["Mo", 1.61]], "S_at_the_top": {"height_A": 0.32, "neighbours_A": {"Mo": [2.24, 2.31, 2.35, 2.48, 2.67, 2.74, 2.77]}, "next_atom_beyond_those_A": 2.96, "Voronoi_volume_A3": 13.6, "Bader_charge_e": -1.22}, "top_over_its_two_ends_eV": {"r²SCAN": [0.6, 0.78]}, "top_over_the_lowest_form_eV": {"r²SCAN": 1.59}}, {"hop": 7, "between_forms": ["I", "J"], "atoms_that_move_A": [["Mo", 2.86]], "Mo_at_the_top": {"height_A": 1.06, "neighbours_A": {"Mo": [2.48, 2.59, 2.67, 2.72, 2.79, 2.92, 2.97, 3.05], "S": [2.53]}, "next_atom_beyond_those_A": 3.5, "Voronoi_volume_A3": 17.5, "Bader_charge_e": 0.11}, "top_over_its_two_ends_eV": {"r²SCAN": [1.22, 0.46]}, "top_over_the_lowest_form_eV": {"r²SCAN": 2.3}}], "lowest_route_along_[001]": {"hops_in_a_repeat": 24, "repeat_A": {"[001]": 12.6, "[1-20]": 0.0}, "highest_hop": 5, "migration_barrier_eV": {"r²SCAN": 1.2, "PBEsol": 1.22, "RPBE": 1.09}}, "lowest_route_along_[1-20]": {"highest_hop": 7, "migration_barrier_eV": {"r²SCAN": 2.3, "PBEsol": 2.32, "RPBE": 2.15}}}, {"defect": "S as an interstitial, or on a site beside an interstitial Mo atom", "searched": {"PET-MAD": {"starts": 347, "forms": 142, "paths": 845}, "r²SCAN": {"forms": 17, "paths": 10, "further_tops_looked_at": 23}}, "forms": [{"form": "A", "S": {"height_A": 1.11, "neighbours_A": {"Mo": [2.29, 2.29, 2.34, 2.35, 2.4, 2.41, 2.41]}, "next_atom_beyond_those_A": 2.74, "Voronoi_volume_A3": 11.3, "from_the_nearest_Mo_site_A": 1.83, "Bader_charge_e": -1.38}, "over_the_lowest_form_eV": {"r²SCAN": 0.0}}, {"form": "B", "S": {"height_A": 1.11, "neighbours_A": {"Mo": [2.29, 2.29, 2.35, 2.35, 2.4, 2.41, 2.41]}, "next_atom_beyond_those_A": 2.74, "Voronoi_volume_A3": 11.3, "from_the_nearest_Mo_site_A": 1.61, "Bader_charge_e": -1.38}, "host_atoms_well_off_their_sites": 1, "over_the_lowest_form_eV": {"r²SCAN": 0.02}}, {"form": "C", "S": {"height_A": 0.66, "neighbours_A": {"Mo": [2.27, 2.28, 2.35, 2.49, 2.51, 2.52, 2.56]}, "next_atom_beyond_those_A": 3.31, "Voronoi_volume_A3": 13.2, "from_the_nearest_Mo_site_A": 1.82, "Bader_charge_e": -1.22}, "over_the_lowest_form_eV": {"r²SCAN": 0.13}}, {"form": "D", "S": {"height_A": 0.67, "neighbours_A": {"Mo": [2.27, 2.27, 2.36, 2.5, 2.5, 2.51, 2.56]}, "next_atom_beyond_those_A": 3.28, "Voronoi_volume_A3": 13.1, "from_the_nearest_Mo_site_A": 1.8, "Bader_charge_e": -1.23}, "over_the_lowest_form_eV": {"r²SCAN": 0.16}}, {"form": "E", "S": {"height_A": 0.38, "neighbours_A": {"Mo": [2.27, 2.3, 2.32, 2.39, 2.41, 2.66]}, "next_atom_beyond_those_A": 3.1, "Voronoi_volume_A3": 13.9, "from_the_nearest_Mo_site_A": 1.87, "Bader_charge_e": -1.17}, "host_atoms_well_off_their_sites": 1, "over_the_lowest_form_eV": {"r²SCAN": 0.23}}, {"form": "F", "S": {"height_A": 2.3, "neighbours_A": {"Mo": [2.22, 2.29, 2.29]}, "next_atom_beyond_those_A": 2.66, "Voronoi_volume_A3": 13.2, "from_the_nearest_Mo_site_A": 0.93, "Bader_charge_e": -1.2}, "Mo_atom_farthest_off_a_site": {"height_A": 0.25, "neighbours_A": {"S": [2.22], "Mo": [2.59, 2.59, 2.64, 2.65]}, "next_atom_beyond_those_A": 3.01, "Voronoi_volume_A3": 15.7, "from_the_nearest_Mo_site_A": 1.29}, "S_to_that_A": 2.22, "host_atoms_well_off_their_sites": 1, "over_the_lowest_form_eV": {"r²SCAN": 0.44}}], "main_hops": [{"hop": 1, "between_forms": ["E", "one that isn't listed"], "atoms_that_move_A": [["S", 1.56], ["Mo", 1.06], ["Mo", 1.04]], "S_at_the_top": {"height_A": 0.23, "neighbours_A": {"Mo": [2.24, 2.24, 2.35, 2.37, 2.47, 2.69]}, "next_atom_beyond_those_A": 3.0, "Voronoi_volume_A3": 13.3, "Bader_charge_e": -1.19}, "top": "A saddle that converged only to 0.23 eV/Å.", "top_over_the_lowest_form_eV": {"r²SCAN": 0.41}}, {"hop": 2, "between_forms": ["one that isn't listed", "C"], "atoms_that_move_A": [["S", 3.01]], "S_at_the_top": {"height_A": 0.05, "neighbours_A": {"Mo": [2.22, 2.26, 2.3, 2.38]}, "next_atom_beyond_those_A": 2.71, "Voronoi_volume_A3": 13.4, "Bader_charge_e": -1.2}, "top_over_the_lowest_form_eV": {"r²SCAN": 0.5}}, {"hop": 3, "between_forms": ["D", "E"], "atoms_that_move_A": [["S", 2.1]], "S_at_the_top": {"height_A": 0.04, "neighbours_A": {"Mo": [2.22, 2.26, 2.29, 2.39]}, "next_atom_beyond_those_A": 2.73, "Voronoi_volume_A3": 13.5, "Bader_charge_e": -1.2}, "top_over_its_two_ends_eV": {"r²SCAN": [0.35, 0.28]}, "top_over_the_lowest_form_eV": {"r²SCAN": 0.51}}, {"hop": 4, "between_forms": ["F", "B"], "atoms_that_move_A": [["S", 3.75], ["Mo", 0.94]], "S_at_the_top": {"height_A": 1.02, "neighbours_A": {"Mo": [2.16, 2.16, 2.24, 2.25, 2.46]}, "next_atom_beyond_those_A": 2.93, "Voronoi_volume_A3": 12.5, "Bader_charge_e": -1.21}, "top_over_its_two_ends_eV": {"r²SCAN": [2.48, 2.9]}, "top_over_the_lowest_form_eV": {"r²SCAN": 2.92}}], "lowest_route_along_[001]": {"hops_in_a_repeat": 10, "repeat_A": {"[001]": 12.6, "[1-20]": 0.0}, "highest_hop": 3, "migration_barrier_eV": {"r²SCAN": 0.51, "PBEsol": 0.64, "RPBE": 0.51}}, "lowest_route_along_[1-20]": {"hops_in_a_repeat": 5, "repeat_A": {"[001]": 0.0, "[1-20]": 7.04}, "highest_hop": 4, "migration_barrier_eV": {"r²SCAN": 2.92, "PBEsol": 2.99, "RPBE": 2.67}}}], "result": {"in the perfect crystal": {"carried_in_r²SCAN_by": "S as an interstitial, or on a site beside an interstitial Mo atom", "activation_energy_eV": {"r²SCAN": 2.89, "PBEsol": 3.12, "RPBE": 2.75}}, "along [001]": {"carried_in_r²SCAN_by": "S as an interstitial, or on a site beside an interstitial Mo atom", "activation_energy_eV": {"r²SCAN": 1.24, "PBEsol": 1.31, "RPBE": 1.18}}, "along [1-20]": {"carried_in_r²SCAN_by": "S in place of Mo, with one Mo vacancy", "activation_energy_eV": {"r²SCAN": 3.44, "PBEsol": 3.53, "RPBE": 3.2}}, "segregation_energy_eV_negative_if_bound": {"r²SCAN": -2.75, "PBEsol": -2.45, "RPBE": -2.45}, "easiest_top_over_the_lowest_state_in_the_perfect_crystal_eV": {"r²SCAN": -1.51, "PBEsol": -1.14, "RPBE": -1.27}, "easiest_direction_less_the_perfect_crystal_eV": {"r²SCAN": -1.65, "PBEsol": -1.81, "RPBE": -1.57}, "agreement": "The methods agree on the sign. In r²SCAN, PBEsol and RPBE the activation energy is lower along the boundary. They span 0.24 eV, or 13% of the largest.", "with_the_segregation_energy_counted": {"about": "That difference plus the segregation energy is the change in the activation energy of the flux of S, while it's dilute and in equilibrium with the perfect crystal. A strongly bound one soon fills its sites, and then gains less.", "easiest_direction_less_the_perfect_crystal_eV": {"r²SCAN": -4.4, "PBEsol": -4.26, "RPBE": -4.02}, "agreement": "The methods agree on the sign. In r²SCAN, PBEsol and RPBE that flux has a lower activation energy along the boundary. They span 0.38 eV, or 9% of the largest."}, "log10_rates": {"about": "The common logarithm of (kT/h) exp(−E/kT), per second, with that activation energy as E. The prefactor is assumed, and entropies and correlation are left out, so it may be off by a few powers of ten.", "at_100_C": {"easiest direction": {"r²SCAN": -3.9, "PBEsol": -4.8, "RPBE": -3.0, "spread": 1.8}, "perfect crystal": {"r²SCAN": -26.1, "PBEsol": -29.2, "RPBE": -24.3, "spread": 4.9}}, "at_400_C": {"easiest direction": {"r²SCAN": 3.9, "PBEsol": 3.3, "RPBE": 4.3, "spread": 1.0}, "perfect crystal": {"r²SCAN": -8.5, "PBEsol": -10.2, "RPBE": -7.4, "spread": 2.8}}}}, "structures": {"of": "S as an interstitial, or on a site beside an interstitial Mo atom, at the boundary, relaxed in r²SCAN", "cell_A": [[12.6031, 0.0, 0.0], [0.0, 7.0453, 0.0], [0.0, 0.0, 26.1918]], "boundary_at_z_A": 13.1, "symbols": "Mo Mo Mo Mo Mo Mo Mo Mo Mo Mo Mo Mo Mo Mo Mo Mo Mo Mo Mo Mo Mo Mo Mo Mo Mo Mo Mo Mo Mo Mo Mo Mo Mo Mo Mo Mo Mo Mo Mo Mo Mo Mo Mo Mo Mo Mo Mo Mo Mo Mo Mo Mo Mo Mo Mo Mo Mo Mo Mo Mo Mo Mo Mo Mo Mo Mo Mo Mo Mo Mo Mo Mo Mo Mo Mo Mo Mo Mo Mo Mo Mo Mo Mo Mo Mo Mo Mo Mo Mo Mo Mo Mo Mo Mo Mo Mo Mo Mo Mo Mo Mo Mo Mo Mo Mo Mo Mo Mo Mo Mo Mo Mo Mo Mo Mo Mo Mo Mo Mo Mo Mo Mo Mo Mo Mo Mo Mo Mo Mo Mo Mo Mo Mo Mo Mo Mo Mo Mo Mo Mo Mo Mo Mo Mo Mo Mo S", "lowest_form_A": [[9.45, 1.68, 0.0], [4.4, 1.76, 0.13], [6.96, 1.77, 0.29], [11.81, 4.15, 1.01], [2.4, 4.18, 1.03], [8.64, 4.18, 1.04], [5.54, 4.22, 1.05], [0.78, 6.44, 1.41], [10.29, 6.4, 1.43], [3.93, 6.38, 1.48], [7.13, 6.35, 1.51], [11.78, 6.35, 24.68], [2.38, 6.38, 24.72], [8.61, 6.4, 24.76], [5.52, 6.44, 24.79], [0.76, 4.22, 25.15], [10.26, 4.18, 25.15], [3.9, 4.18, 25.16], [7.09, 4.15, 25.18], [11.94, 1.77, 25.9], [1.9, 1.76, 26.06], [11.82, 1.41, 2.27], [2.42, 1.39, 2.36], [8.66, 1.38, 2.44], [5.53, 1.37, 2.47], [0.81, 3.51, 3.02], [10.24, 3.5, 3.03], [3.97, 3.51, 3.05], [7.09, 3.51, 3.08], [11.83, 5.65, 3.66], [2.38, 5.64, 3.69], [8.68, 5.63, 3.71], [5.53, 5.63, 3.73], [0.8, 0.67, 4.4], [10.26, 0.66, 4.42], [3.94, 0.67, 4.43], [7.1, 0.66, 4.44], [11.83, 2.8, 5.1], [2.37, 2.8, 5.12], [8.68, 2.8, 5.15], [5.52, 2.8, 5.17], [0.8, 4.91, 5.8], [10.26, 4.9, 5.81], [3.94, 4.91, 5.82], [7.1, 4.91, 5.85], [11.82, 7.01, 6.5], [2.37, -0.03, 6.52], [8.68, 7.0, 6.54], [5.52, -0.04, 6.55], [0.79, 2.07, 7.22], [10.25, 2.06, 7.23], [3.94, 2.07, 7.24], [7.1, 2.04, 7.22], [11.83, 4.17, 7.9], [2.36, 4.17, 7.9], [8.69, 4.17, 7.92], [5.51, 4.17, 7.92], [0.79, 6.32, 8.62], [10.26, 6.31, 8.63], [3.93, 6.31, 8.64], [7.1, 6.3, 8.67], [11.82, 1.35, 9.36], [2.36, 1.35, 9.37], [8.68, 1.31, 9.38], [5.51, 1.31, 9.38], [0.79, 3.49, 10.0], [10.26, 3.46, 10.0], [3.91, 3.46, 10.01], [7.09, 3.36, 9.88], [11.82, 5.62, 10.62], [2.36, 5.62, 10.62], [8.73, 5.59, 10.69], [5.45, 5.59, 10.69], [0.78, 0.7, 11.59], [10.18, 0.62, 11.67], [3.99, 0.61, 11.67], [7.09, 0.5, 11.97], [11.82, 2.84, 12.05], [2.36, 2.84, 12.05], [8.7, 2.73, 12.04], [5.48, 2.72, 12.04], [0.78, 5.24, 12.76], [10.97, 5.42, 13.11], [3.2, 5.41, 13.11], [8.54, 5.31, 13.58], [5.63, 5.3, 13.58], [0.78, 2.93, 14.11], [10.21, 2.93, 14.13], [3.96, 2.93, 14.14], [7.08, 2.88, 14.18], [11.85, 0.69, 14.54], [2.32, 0.69, 14.54], [8.7, 0.8, 14.63], [5.48, 0.8, 14.64], [0.78, 5.68, 15.38], [10.23, 5.72, 15.6], [3.93, 5.72, 15.6], [7.08, 5.75, 15.64], [11.8, 3.58, 16.14], [2.36, 3.58, 16.15], [8.65, 3.58, 16.22], [5.51, 3.58, 16.22], [0.78, 1.43, 16.78], [10.24, 1.46, 16.84], [3.92, 1.46, 16.84], [7.08, 1.47, 16.87], [11.82, 6.41, 17.54], [2.34, 6.41, 17.55], [8.66, 6.42, 17.6], [5.5, 6.41, 17.61], [0.78, 4.26, 18.22], [10.23, 4.26, 18.28], [3.93, 4.26, 18.29], [7.08, 4.27, 18.32], [11.8, 2.16, 18.93], [2.35, 2.16, 18.94], [8.65, 2.15, 18.98], [5.5, 2.15, 18.98], [0.78, 0.04, 19.63], [10.23, 7.09, 19.66], [3.93, 0.05, 19.68], [7.07, 7.09, 19.71], [11.81, 4.98, 20.35], [2.35, 4.98, 20.36], [8.65, 4.98, 20.4], [5.5, 4.97, 20.41], [0.78, 2.87, 21.01], [10.22, 2.87, 21.04], [3.92, 2.86, 21.07], [7.07, 2.87, 21.1], [11.8, 0.72, 21.74], [2.35, 0.73, 21.76], [8.64, 0.72, 21.79], [5.5, 0.72, 21.8], [0.78, 5.68, 22.46], [10.22, 5.68, 22.48], [3.92, 5.69, 22.5], [7.07, 5.69, 22.55], [11.82, 3.55, 23.11], [2.33, 3.56, 23.13], [8.66, 3.55, 23.16], [5.49, 3.54, 23.17], [0.77, 1.4, 23.71], [10.24, 1.41, 23.75], [3.87, 1.42, 23.83], [7.08, 1.44, 23.93], [7.09, 4.52, 11.99]], "top_of_the_easiest_route_A": [[9.45, 1.68, 0.0], [4.4, 1.76, 0.13], [6.96, 1.77, 0.29], [11.81, 4.15, 1.01], [2.4, 4.18, 1.03], [8.64, 4.18, 1.04], [5.54, 4.22, 1.05], [0.78, 6.44, 1.41], [10.29, 6.4, 1.43], [3.93, 6.38, 1.48], [7.13, 6.35, 1.51], [11.78, 6.35, 24.68], [2.38, 6.38, 24.72], [8.61, 6.4, 24.76], [5.52, 6.44, 24.79], [0.76, 4.22, 25.15], [10.26, 4.18, 25.15], [3.9, 4.18, 25.16], [7.09, 4.15, 25.18], [11.94, 1.77, 25.9], [1.9, 1.76, 26.06], [11.84, 1.43, 2.27], [2.44, 1.41, 2.36], [8.68, 1.4, 2.44], [5.55, 1.39, 2.47], [0.83, 3.54, 3.03], [10.27, 3.53, 3.03], [3.99, 3.54, 3.06], [7.12, 3.53, 3.07], [11.87, 5.68, 3.66], [2.4, 5.68, 3.69], [8.72, 5.66, 3.7], [5.55, 5.66, 3.71], [0.84, 0.71, 4.4], [10.31, 0.7, 4.41], [3.97, 0.71, 4.43], [7.14, 0.7, 4.43], [11.88, 2.84, 5.11], [2.41, 2.85, 5.13], [8.73, 2.84, 5.13], [5.56, 2.85, 5.15], [0.85, 4.95, 5.81], [10.32, 4.95, 5.8], [3.99, 4.96, 5.81], [7.15, 4.96, 5.81], [11.89, 7.07, 6.51], [2.41, 0.01, 6.53], [8.75, 7.06, 6.51], [5.57, 0.02, 6.51], [0.85, 2.13, 7.24], [10.32, 2.12, 7.22], [4.0, 2.14, 7.22], [7.16, 2.13, 7.21], [11.89, 4.23, 7.91], [2.43, 4.24, 7.94], [8.75, 4.23, 7.88], [5.59, 4.25, 7.9], [0.88, 6.36, 8.65], [10.34, 6.37, 8.62], [4.01, 6.37, 8.61], [7.18, 6.38, 8.6], [11.91, 1.4, 9.37], [2.44, 1.4, 9.34], [8.76, 1.42, 9.34], [5.64, 1.44, 9.26], [0.86, 3.54, 10.04], [10.3, 3.54, 10.0], [4.03, 3.57, 9.99], [7.19, 3.54, 9.98], [11.87, 5.67, 10.67], [2.46, 5.6, 10.82], [8.73, 5.68, 10.58], [5.67, 5.66, 10.63], [0.89, 0.65, 11.58], [10.34, 0.73, 11.59], [4.16, 0.8, 11.31], [7.19, 0.69, 11.58], [11.82, 2.9, 12.06], [2.4, 2.88, 12.02], [8.71, 2.87, 12.04], [5.62, 2.88, 12.01], [-0.21, 5.36, 13.19], [9.99, 5.34, 12.81], [2.23, 4.96, 13.64], [7.46, 5.32, 12.93], [4.95, 5.19, 13.1], [0.74, 2.82, 14.17], [10.23, 2.92, 14.12], [3.89, 2.82, 14.16], [7.04, 2.87, 14.13], [11.69, 0.65, 14.56], [2.17, 0.73, 14.89], [8.62, 0.6, 14.51], [5.45, 0.66, 14.63], [0.68, 5.64, 15.65], [10.16, 5.63, 15.41], [3.86, 5.62, 15.61], [6.94, 5.63, 15.45], [11.74, 3.51, 16.18], [2.29, 3.49, 16.26], [8.58, 3.51, 16.14], [5.42, 3.5, 16.17], [0.66, 1.4, 16.93], [10.14, 1.38, 16.79], [3.87, 1.38, 16.89], [7.01, 1.37, 16.8], [11.7, 6.35, 17.57], [2.28, 6.34, 17.63], [8.58, 6.34, 17.52], [5.45, 6.34, 17.57], [0.71, 4.21, 18.31], [10.15, 4.21, 18.25], [3.88, 4.21, 18.31], [7.02, 4.21, 18.26], [11.73, 2.11, 18.96], [2.3, 2.1, 19.0], [8.59, 2.1, 18.94], [5.46, 2.1, 18.97], [0.72, -0.0, 19.69], [10.15, 7.04, 19.64], [3.9, -0.0, 19.7], [7.03, 7.04, 19.66], [11.74, 4.94, 20.37], [2.31, 4.93, 20.4], [8.6, 4.93, 20.36], [5.47, 4.93, 20.4], [0.73, 2.83, 21.05], [10.17, 2.83, 21.03], [3.9, 2.83, 21.08], [7.04, 2.83, 21.07], [11.76, 0.69, 21.75], [2.33, 0.69, 21.78], [8.6, 0.69, 21.77], [5.48, 0.69, 21.8], [0.74, 5.65, 22.48], [10.19, 5.66, 22.48], [3.9, 5.66, 22.52], [7.04, 5.67, 22.52], [11.79, 3.52, 23.12], [2.31, 3.53, 23.15], [8.64, 3.53, 23.15], [5.48, 3.52, 23.17], [0.75, 1.38, 23.73], [10.22, 1.4, 23.75], [3.86, 1.4, 23.83], [7.06, 1.42, 23.92], [3.31, -0.13, 13.13]]}, "notes_on_the_results": {"doubts": ["For S as an interstitial, or on a site beside an interstitial Mo atom, at the boundary: in this narrow cell it can travel through its periodic image, by a closed row of displaced atoms or by leaving a part of itself behind, which is no lone defect's route. Such forms, and the hops whose proposed paths do so, were set aside. "]}, "run_times": ["search for forms and paths on the learned potential PET-MAD, 28 runs (127 to 147 atoms): 2 to 2,014 s each on 8 vCPUs (AMD EPYC, Intel Xeon).", "search for forms and paths on the learned potential PET-MAD, 3 runs (145 to 147 atoms): 2,708 to 6,452 s each on 16 vCPUs (AMD EPYC).", "force constants on the learned potential PET-MAD, from which DFT's optimiser starts, 29 runs (145 to 147 atoms): 44 to 256 s each on 8 vCPUs (AMD EPYC, Intel Xeon).", "r²SCAN relaxations of forms, paths and saddles in the DFT code, 36 runs (145 to 147 atoms): 14 to 382 s each on one H100.", "r²SCAN single point, with a search for lower electronic states, in the DFT code, 33 runs (128 to 147 atoms): 33 to 57 s each on one H100.", "PBEsol stresses of the perfect crystal, for its lattice, in the DFT code (1 atoms): 5 s on 16 vCPUs (AMD EPYC).", "PBEsol single point, with a search for lower electronic states, in the DFT code, 15 runs (128 to 147 atoms): 22 to 41 s each on one H100.", "RPBE stresses of the perfect crystal, for its lattice, in the DFT code (1 atoms): 4 s on 16 vCPUs (AMD EPYC).", "RPBE single point, with a search for lower electronic states, in the DFT code, 15 runs (128 to 147 atoms): 16 to 24 s each on one H100.", "r²SCAN single point, with a search for lower electronic states, in the DFT code (146 atoms): 46 s on one H200.", "PBEsol single point, with a search for lower electronic states, in the DFT code (146 atoms): 21 s on one H200.", "RPBE single point, with a search for lower electronic states, in the DFT code (146 atoms): 22 s on one H200.", "r²SCAN relaxations of forms, paths and saddles in the DFT code, 3 runs (128 to 129 atoms): 614 to 1,434 s each on 8 vCPUs (AMD EPYC, AMD EPYC 9755).", "r²SCAN single point, with a search for lower electronic states, in the DFT code (128 atoms): 265 s on 16 vCPUs (AMD EPYC).", "PBEsol single point, with a search for lower electronic states, in the DFT code (128 atoms): 143 s on 16 vCPUs (AMD EPYC).", "RPBE single point, with a search for lower electronic states, in the DFT code (128 atoms): 108 s on 16 vCPUs (AMD EPYC)."]}